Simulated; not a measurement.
{"material": "amorphous SiO₂/largely crystalline HfO₂ with an oxide layer of 50% C and 50% Gd", "family": "dipole layers between amorphous silica and largely crystalline hafnia", "design": {"dopant": "Gd", "codopant": "C", "share": 50}, "added_cations_1e14_per_cm2": {"C": 3.63, "Gd": 3.63}, "method": "Learned potentials made this structure. NEP89 quenched the two films, and PET-MAD relaxed them, and then, with every mass set to 25 u, melted the middle of the stack at 5000 K, held it at 3200 K for 4.5 ps, cooled it to 1400 K in 9 ps and then to 100 K, and relaxed it. r²SCAN in VASP at 420 eV (PAW, Γ point, dipole correction) then relaxed it for up to 12 steps, towards 0.12 eV/Å. Atoms tagged 0 stayed where the potentials put them, and those tagged 2 moved as one body. A threshold shift is the vacuum step of a blank, which is the same stack with a layer of HfO₂, less this stack's. The learned potential is poor for open 4f shells, so it melted Y in place of Gd, and only the DFT relaxation tells the two apart. There Gd is trivalent, with its 4f electrons held in the core, so their levels are left out of the gap. In trials with C alone, no chain of bonds joined the silica to the hafnia in 12 of 16 cells. The shift of such a cell is that of two separate faces with the oxide between them, and not of a bonded gate stack. About half of the carbon was free CO₂. Our DFT code has no PAW file of Eu, Gd or Yb with 4f in the core, so VASP calculated these cells. The undoped ones are our DFT code's.", "check_against_measurements": "This method missed its check: for six elements, differences between mean shifts were 0.32 V off, where 0.25 was allowed and predicting no change gives 0.44. That supports a large change's direction, and not its size. The other quantities are unchecked. No measured shift was compared for C. Measured with Gd alone, in other stacks: about −0.35 V from a cap of unknown dose, though +0.11 V without the gate's silicon overlayer (Caraveo-Frescas et al., Applied Physics Letters, 2012).", "limits": "There is no silicon channel, gate metal or fixed charge, and the layer was put at the interface by hand. The potentials have no explicit long-range electrostatics. PET-MAD's energies favour large dipoles more than r²SCAN's do, so it probably exaggerates differences between layers. The slab's free faces can set its gap. The melt's height is fixed by an assumed volume for each oxide, which the added thickness mostly repeats.", "note": "This is one small glass. Its step scatters from glass to glass by 0.6 to 1.2 V, depending on the layer, so only the mean of many is a prediction. A state's shares are of its weight inside VASP's PAW spheres, and another division would give other shares.", "zero_of_the_shifts": "The blank only adds HfO₂ to HfO₂, which should shift nothing, yet its vacuum step lies 0.26 ± 0.05 V from that of the stack with no layer, for an unknown cause. So the zero of these shifts is unsure by about that much, and those from the blank were mostly more negative than the measured ones.", "threshold_shift_of_all_cells_V": {"mean": -0.53, "standard_error": 0.09, "cells": 125, "mean_from_the_stack_with_no_layer": -0.276}, "r2SCAN": {"vacuum_step_hafnia_less_silica_eV": -1.299, "slab_gap_eV": 4.392, "highest_filled_state_shares": {"O": 0.9, "Si": 0.0, "Hf": 0.1, "Gd": 0.0, "C": 0.0}, "lowest_empty_state_shares": {"O": 0.14, "Si": 0.0, "Hf": 0.85, "Gd": 0.01, "C": 0.0}, "threshold_shift_V": 0.209, "largest_force_left_eV_per_angstrom": 0.23, "dopants": {"C": {"effective_coordination_number": 2.47, "oxygen_bond_angstrom": 1.227, "share_of_its_oxygens_on_Si": 0.1, "share_of_its_oxygens_on_Hf": 0.0}, "Gd": {"effective_coordination_number": 5.53, "oxygen_bond_angstrom": 2.305, "share_of_its_oxygens_on_Si": 0.11, "share_of_its_oxygens_on_Hf": 0.56}}, "Si_O_Si_bridges": 46, "oxygens_on_one_Si": 4, "O_O_bonds": 0}, "structure_from_the_learned_potentials": {"cell_angstrom": [10.5, 10.5, 30.0], "elements": "O O O Si O O Si Si O O O O O O Si O O Si Si O O O Si O O Si Si Si Si O O O Si Si O O O O O O O O O Si O Si O O O O O O Si Si Si O Si O Si O Si O O Si O Si Si O O O O O O O Hf Hf O O O Hf O O O Hf O Hf Hf O O O O Hf O Hf O O Hf O Hf O Hf O O Hf O Hf O O O O O O Hf O O O O Hf Hf Hf O O O O O Hf O Hf O O O Hf Hf Hf O O Hf O Hf O O O O O Gd O C O O O O O O C O Gd O Gd O Gd C O O O O C", "tags": "0101010001001100011110011111000000101000011100110011001110000000111100112121111221111222211111112111122221221222211122112221111212112112212211211111111111111111111111", "positions_angstrom": [[1.491, 1.993, 8.842], [2.711, 3.954, 10.466], [9.067, 2.102, 5.337], [4.783, 8.964, 11.918], [9.126, 8.83, 7.494], [2.905, 4.864, 13.109], [10.117, 4.784, 8.218], [3.852, 3.66, 6.505], [1.049, 8.034, 7.561], [4.661, 8.452, 10.372], [8.272, 7.332, 5.494], [5.706, 0.946, 8.063], [7.399, 2.26, 9.675], [0.308, 10.143, 8.99], [5.2, 6.271, 7.12], [8.322, 10.027, 5.299], [3.523, 3.583, 8.066], [0.662, 0.965, 9.812], [2.448, 3.716, 12.068], [0.83, 3.478, 12.111], [8.919, 9.436, 12.056], [2.605, 4.09, 5.593], [10.39, 8.672, 8.497], [1.622, 0.579, 11.068], [0.405, 5.903, 11.606], [8.438, 2.271, 10.939], [7.582, 10.172, 11.55], [10.272, 4.423, 11.34], [1.323, 4.971, 5.968], [8.034, 4.657, 5.69], [4.728, 7.453, 6.114], [4.507, 6.543, 8.567], [7.152, 0.854, 8.815], [3.943, 8.838, 6.41], [2.312, 7.408, 10.11], [4.949, 4.838, 6.416], [10.22, 4.48, 9.743], [9.481, 3.463, 7.514], [6.614, 1.457, 5.618], [8.233, 0.871, 7.596], [0.058, 4.29, 5.228], [7.394, 10.168, 9.904], [3.124, 2.283, 12.481], [3.691, 7.812, 9.248], [1.112, 4.947, 7.596], [1.286, 8.006, 5.948], [9.825, 1.64, 10.388], [3.766, 1.643, 10.031], [4.82, 10.1, 5.983], [6.773, 6.34, 7.381], [8.796, 3.721, 11.639], [10.238, 7.711, 9.792], [9.26, 3.594, 5.897], [5.319, 1.043, 6.473], [2.864, 2.809, 9.298], [4.318, 7.85, 12.956], [3.139, 1.04, 11.421], [9.29, 6.03, 7.579], [9.034, 8.709, 5.87], [0.013, 8.662, 5.22], [8.076, 6.075, 6.497], [2.578, 8.879, 5.56], [1.52, 6.485, 5.471], [8.101, 0.973, 5.973], [6.324, 9.411, 12.192], [0.865, 7.317, 10.908], [9.792, 8.503, 13.05], [0.698, 8.264, 12.23], [3.565, 8.89, 7.989], [4.25, 2.17, 6.077], [3.926, 10.331, 12.081], [7.755, 1.24, 12.003], [6.933, 5.465, 24.073], [0.193, 7.422, 21.027], [4.221, 5.702, 24.173], [1.798, 10.333, 18.847], [0.921, 4.084, 16.917], [0.743, 10.281, 17.004], [3.759, 0.575, 19.297], [4.338, 1.799, 24.213], [8.245, 0.35, 24.215], [4.348, 3.456, 18.111], [7.856, 4.009, 21.065], [9.064, 5.776, 20.409], [1.001, 10.253, 20.682], [7.003, 7.392, 23.387], [1.439, 3.658, 22.604], [5.3, 7.415, 24.606], [0.019, 3.582, 24.193], [1.495, 1.836, 18.481], [8.034, 5.491, 18.675], [4.467, 5.347, 17.484], [2.969, 8.652, 19.202], [1.33, 3.826, 18.846], [8.345, 1.357, 21.862], [3.421, 9.66, 22.026], [9.596, 9.172, 24.008], [2.293, 3.883, 20.71], [3.969, 5.168, 20.531], [5.122, 3.506, 20.837], [8.412, 2.228, 20.051], [8.062, 8.15, 24.78], [8.348, 6.275, 22.242], [9.211, 5.202, 23.767], [5.728, 2.048, 22.78], [4.665, 9.509, 20.296], [2.752, 2.208, 23.131], [4.932, 5.489, 22.358], [8.962, 7.054, 13.127], [2.367, 5.114, 23.61], [3.016, 0.091, 24.372], [8.52, 9.106, 22.298], [6.423, 3.97, 22.625], [10.114, 4.139, 14.555], [5.895, 8.722, 19.024], [2.745, 5.585, 18.703], [10.294, 6.862, 24.253], [4.211, 9.029, 23.843], [6.974, 7.244, 18.302], [9.602, 9.184, 20.375], [4.668, 3.749, 24.688], [5.529, 0.11, 24.333], [8.056, 3.389, 23.671], [0.197, 5.632, 19.099], [2.686, 6.647, 21.219], [1.596, 7.152, 19.541], [5.933, 0.522, 20.747], [9.423, 1.894, 23.55], [10.268, 1.959, 15.08], [0.244, 0.444, 24.16], [3.587, 5.681, 15.696], [5.141, 2.121, 19.426], [6.865, 0.209, 22.707], [10.272, 8.534, 16.486], [6.016, 6.32, 16.774], [2.914, 7.442, 24.068], [1.725, 0.312, 22.639], [7.157, 5.778, 10.31], [1.331, 6.919, 22.861], [5.836, 8.863, 22.44], [0.402, 1.962, 22.087], [0.026, 5.112, 22.106], [0.873, 8.888, 22.976], [9.193, 0.396, 19.273], [4.747, 6.045, 13.848], [6.915, 6.324, 13.534], [8.083, 6.511, 13.984], [9.996, 9.02, 14.548], [8.452, 6.186, 15.118], [5.501, 4.922, 11.689], [8.55, 7.918, 17.165], [8.852, 3.256, 16.168], [3.48, 0.704, 15.798], [9.742, 3.101, 15.196], [6.962, 2.182, 18.757], [9.399, 5.35, 16.982], [0.353, 8.581, 18.72], [10.086, 1.604, 17.343], [0.611, 6.778, 16.221], [1.589, 5.103, 15.096], [6.345, 5.354, 11.001], [5.244, 6.051, 19.297], [9.856, 3.195, 19.088], [2.922, 2.881, 15.258], [8.344, 7.676, 19.924], [3.192, 1.783, 15.52]]}, "structure_after_r2SCAN": {"cell_angstrom": [10.5, 10.5, 30.0], "elements": "O O O Si O O Si Si O O O O O O Si O O Si Si O O O Si O O Si Si Si Si O O O Si Si O O O O O O O O O Si O Si O O O O O O Si Si Si O Si O Si O Si O O Si O Si Si O O O O O O O Hf Hf O O O Hf O O O Hf O Hf Hf O O O O Hf O Hf O O Hf O Hf O Hf O O Hf O Hf O O O O O O Hf O O O O Hf Hf Hf O O O O O Hf O Hf O O O Hf Hf Hf O O Hf O Hf O O O O O Gd O C O O O O O O C O Gd O Gd O Gd C O O O O C", "tags": "0101010001001100011110011111000000101000011100110011001110000000111100112121111221111222211111112111122221221222211122112221111212112112212211211111111111111111111111", "positions_angstrom": [[1.491, 1.993, 8.842], [2.698, 3.943, 10.441], [9.067, 2.102, 5.337], [4.837, 8.962, 11.921], [9.126, 8.83, 7.494], [2.963, 4.871, 13.045], [10.117, 4.784, 8.218], [3.852, 3.66, 6.505], [1.049, 8.034, 7.561], [4.682, 8.43, 10.385], [8.272, 7.332, 5.494], [5.706, 0.946, 8.063], [7.416, 2.271, 9.645], [0.306, 10.134, 9.007], [5.2, 6.271, 7.12], [8.322, 10.027, 5.299], [3.523, 3.583, 8.066], [0.667, 0.964, 9.818], [2.49, 3.711, 12.043], [0.86, 3.501, 12.135], [9.02, 9.588, 11.824], [2.605, 4.09, 5.593], [10.39, 8.672, 8.497], [1.652, 0.578, 11.054], [0.435, 5.911, 11.646], [8.441, 2.29, 10.921], [7.579, 10.209, 11.5], [10.286, 4.43, 11.353], [1.323, 4.971, 5.968], [8.034, 4.657, 5.69], [4.728, 7.453, 6.114], [4.507, 6.543, 8.567], [7.152, 0.854, 8.815], [3.943, 8.838, 6.41], [2.334, 7.388, 10.092], [4.949, 4.838, 6.416], [10.247, 4.522, 9.751], [9.481, 3.463, 7.514], [6.614, 1.457, 5.618], [8.233, 0.871, 7.596], [0.058, 4.29, 5.228], [7.33, 10.16, 9.875], [3.163, 2.28, 12.45], [3.708, 7.813, 9.25], [1.112, 4.947, 7.596], [1.286, 8.006, 5.948], [9.834, 1.648, 10.394], [3.786, 1.639, 10.0], [4.82, 10.1, 5.983], [6.773, 6.34, 7.381], [8.807, 3.732, 11.61], [10.252, 7.674, 9.769], [9.26, 3.594, 5.897], [5.319, 1.043, 6.473], [2.867, 2.799, 9.285], [4.363, 7.89, 12.996], [3.176, 1.034, 11.396], [9.29, 6.03, 7.579], [9.034, 8.709, 5.87], [0.013, 8.662, 5.22], [8.076, 6.075, 6.497], [2.578, 8.879, 5.56], [1.52, 6.485, 5.471], [8.101, 0.973, 5.973], [6.395, 9.378, 12.195], [0.89, 7.299, 10.877], [9.789, 8.622, 12.853], [0.737, 8.304, 12.156], [3.565, 8.89, 7.989], [4.25, 2.17, 6.077], [4.001, 10.344, 12.035], [7.699, 1.274, 11.967], [6.665, 5.655, 23.731], [-0.066, 7.609, 20.687], [3.953, 5.892, 23.831], [1.552, 10.514, 18.539], [0.612, 4.159, 16.596], [0.529, 10.438, 16.699], [3.503, 0.732, 18.98], [4.07, 1.99, 23.87], [7.977, 0.541, 23.873], [4.099, 3.559, 17.801], [7.614, 4.186, 20.733], [8.799, 5.969, 20.099], [0.739, 10.448, 20.357], [6.735, 7.583, 23.044], [1.171, 3.848, 22.262], [5.032, 7.605, 24.264], [-0.249, 3.773, 23.85], [1.254, 2.006, 18.181], [7.742, 5.682, 18.386], [4.25, 5.447, 17.245], [2.694, 8.812, 18.92], [1.075, 3.981, 18.529], [8.071, 1.549, 21.529], [3.153, 9.852, 21.691], [9.328, 9.363, 23.666], [2.029, 4.056, 20.384], [3.694, 5.334, 20.233], [4.863, 3.69, 20.504], [8.18, 2.4, 19.72], [7.794, 8.341, 24.437], [8.08, 6.466, 21.9], [8.944, 5.392, 23.424], [5.46, 2.239, 22.437], [4.384, 9.667, 19.972], [2.484, 2.399, 22.788], [4.664, 5.68, 22.016], [8.835, 7.243, 12.776], [2.099, 5.305, 23.268], [2.748, 0.282, 24.03], [8.252, 9.296, 21.955], [6.155, 4.161, 22.282], [9.744, 4.397, 14.262], [5.597, 8.874, 18.685], [2.496, 5.714, 18.4], [10.027, 7.052, 23.91], [3.943, 9.219, 23.5], [6.719, 7.427, 17.979], [9.341, 9.358, 20.049], [4.401, 3.94, 24.345], [5.261, 0.3, 23.99], [7.788, 3.58, 23.329], [-0.062, 5.779, 18.804], [2.402, 6.807, 20.885], [1.33, 7.306, 19.207], [5.655, 0.683, 20.42], [9.155, 2.084, 23.207], [9.853, 2.161, 14.64], [-0.024, 0.635, 23.818], [3.316, 5.743, 15.542], [4.901, 2.26, 19.142], [6.597, 0.4, 22.364], [10.052, 8.655, 16.271], [5.779, 6.413, 16.392], [2.646, 7.633, 23.726], [1.457, 0.503, 22.297], [7.175, 5.831, 10.207], [1.063, 7.11, 22.519], [5.568, 9.054, 22.097], [0.128, 2.166, 21.75], [-0.237, 5.306, 21.774], [0.605, 9.079, 22.633], [8.952, 0.575, 18.957], [4.806, 6.072, 13.908], [6.972, 6.157, 13.263], [8.055, 6.659, 13.691], [9.897, 9.15, 14.343], [8.422, 6.63, 14.882], [5.345, 5.082, 11.456], [8.279, 8.142, 16.915], [8.478, 3.431, 15.829], [3.429, 0.765, 15.834], [9.35, 3.308, 14.832], [6.71, 2.365, 18.463], [9.13, 5.47, 16.706], [0.093, 8.754, 18.419], [9.852, 1.792, 16.956], [0.439, 6.927, 16.076], [1.345, 5.25, 14.793], [6.276, 5.465, 10.841], [4.978, 6.227, 18.996], [9.602, 3.367, 18.742], [2.541, 2.816, 15.15], [8.07, 7.862, 19.598], [2.98, 1.787, 15.496]]}, "run_times": ["melt and quench of 2 cells with the learned potential PET-MAD, 64 runs (166 atoms): 3,452 to 7,091 s each on 4 vCPUs (AMD EPYC).", "r²SCAN relaxation in VASP, 126 runs (166 atoms): 1,033 to 8,499 s each on 16 vCPUs (AMD EPYC, Intel Xeon).", "HSE06 single point in VASP, 4 runs (166 atoms): 1,476 to 3,916 s each on 16 vCPUs (AMD EPYC)."]}